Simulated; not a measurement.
{"material": "amorphous SiO₂/largely crystalline HfO₂ with an oxide layer of 75% Pa and 25% V", "family": "dipole layers between amorphous silica and largely crystalline hafnia", "design": {"dopant": "V", "codopant": "Pa", "share": 75}, "added_cations_1e14_per_cm2": {"Pa": 5.44, "V": 1.81}, "method": "Learned potentials made this structure. NEP89 quenched the two films, and PET-MAD relaxed them, and then, with every mass set to 25 u, melted the middle of the stack at 5000 K, held it at 3200 K for 4.5 ps, cooled it to 1400 K in 9 ps and then to 100 K, and relaxed it. r²SCAN at 500 eV (PAW, Γ point, dipole correction) then relaxed it for up to 12 steps, towards 0.12 eV/Å. Atoms tagged 0 stayed where the potentials put them, and those tagged 2 moved as one body. The undoped stacks' and crystalline oxides' values were calculated beforehand in the DFT code, with the same PAW files. A threshold shift is the vacuum step of a blank, which is the same stack with a layer of HfO₂, less this stack's.", "check_against_measurements": "This method missed its check: for six elements, differences between mean shifts were 0.32 V off, where 0.25 was allowed and predicting no change gives 0.44. That supports a large change's direction, and not its size. The other quantities are unchecked. No measured shift was compared for Pa. No measured shift was compared for V.", "limits": "There is no silicon channel, gate metal or fixed charge, and the layer was put at the interface by hand. The potentials have no explicit long-range electrostatics. PET-MAD's energies favour large dipoles more than r²SCAN's do, so it probably exaggerates differences between layers. The slab's free faces can set its gap. The melt's height is fixed by an assumed volume for each oxide, which the added thickness mostly repeats.", "note": "This is one small glass. Its step scatters from glass to glass by 0.6 to 1.2 V, depending on the layer, so only the mean of many is a prediction. A state's shares are as the DFT code divides it among the atoms, and another division would give other shares.", "zero_of_the_shifts": "The blank only adds HfO₂ to HfO₂, which should shift nothing, yet its vacuum step lies 0.26 ± 0.05 V from that of the stack with no layer, for an unknown cause. So the zero of these shifts is unsure by about that much, and those from the blank were mostly more negative than the measured ones.", "threshold_shift_of_all_cells_V": {"mean": -0.267, "standard_error": 0.06, "cells": 127, "mean_from_the_stack_with_no_layer": -0.001}, "r2SCAN": {"vacuum_step_hafnia_less_silica_eV": -1.052, "slab_gap_eV": 2.934, "highest_filled_state_shares": {"O": 0.95, "Si": 0.0, "Hf": 0.04, "Pa": 0.0, "V": 0.0}, "lowest_empty_state_shares": {"O": 0.16, "Si": 0.0, "Hf": 0.0, "Pa": 0.59, "V": 0.25}, "threshold_shift_V": -0.566, "largest_force_left_eV_per_angstrom": 0.085, "dopants": {"Pa": {"effective_coordination_number": 5.78, "oxygen_bond_angstrom": 2.217, "share_of_its_oxygens_on_Si": 0.31, "share_of_its_oxygens_on_Hf": 0.35}, "V": {"effective_coordination_number": 3.61, "oxygen_bond_angstrom": 1.717, "share_of_its_oxygens_on_Si": 0.25, "share_of_its_oxygens_on_Hf": 0.25}}, "Si_O_Si_bridges": 43, "oxygens_on_one_Si": 10, "O_O_bonds": 0}, "structure_from_the_learned_potentials": {"cell_angstrom": [10.5, 10.5, 30.0], "elements": "O O O O O O Si Si O Si Si O Si Si O O O Si O O O O O Si O Si O O O O O O Si O O Si Si Si O Si O O O O Si O O O Si O O Si Si Si O Si O O O Si O Si O O O Si O O O Si O O O Hf O Hf O O Hf O O O O O Hf Hf O O O O O O Hf O Hf O O O O Hf O O O O O O Hf Hf Hf Hf O O Hf O O O Hf Hf O O O Hf O O O Hf Hf Hf O Hf O O O Hf Hf O O Hf O O O O O Hf O O Pa O O O O O O O O O Pa O O Pa O Pa O O V O O V Pa O Pa O", "tags": "0100101101011100000011111000011001011101100101010000111000100011111111112112211222121222121121121111222111121211222221222121222221211211121121111111111111111111111111111111", "positions_angstrom": [[6.141, 8.973, 7.446], [0.201, 3.584, 12.493], [9.391, 1.949, 9.206], [10.166, 5.298, 6.4], [0.817, 7.73, 10.052], [6.963, 2.756, 8.559], [8.342, 3.219, 9.335], [6.887, 2.021, 13.5], [1.742, 6.793, 5.628], [4.45, 8.693, 10.6], [8.683, 5.002, 7.006], [8.852, 0.324, 11.238], [9.791, 2.962, 13.754], [3.425, 9.044, 13.402], [5.403, 3.307, 6.601], [3.148, 7.397, 7.805], [1.824, 9.548, 8.129], [3.17, 6.574, 6.4], [3.683, 3.306, 8.579], [4.172, 9.455, 9.195], [5.886, 9.205, 11.18], [8.474, 2.214, 13.126], [9.455, 5.972, 10.916], [3.233, 3.676, 10.116], [4.509, 7.1, 10.351], [0.199, 6.823, 6.15], [8.494, 9.266, 6.722], [4.538, 7.1, 5.672], [6.724, 8.22, 5.151], [2.666, 2.535, 11.179], [1.329, 5.714, 15.128], [7.877, 6.436, 6.785], [0.592, 8.653, 8.716], [4.534, 4.466, 10.746], [10.077, 9.801, 9.2], [9.035, 0.413, 9.654], [10.459, 7.169, 11.33], [6.136, 9.943, 12.58], [7.638, 0.006, 8.96], [8.086, 5.258, 11.416], [1.674, 0.029, 19.264], [3.407, 5.007, 6.652], [8.854, 4.558, 8.58], [0.903, 6.682, 12.558], [5.357, 8.448, 6.089], [6.857, 1.351, 14.982], [4.016, 9.436, 6.431], [4.965, 5.497, 14.312], [8.147, 7.855, 5.94], [7.968, 3.675, 6.321], [6.979, 1.038, 6.613], [7.304, 10.127, 7.434], [1.71, 3.761, 11.906], [5.323, 5.73, 10.078], [8.956, 10.373, 15.839], [4.506, 4.257, 7.567], [0.11, 7.644, 7.552], [5.345, 5.358, 8.481], [7.951, 5.371, 13.024], [3.329, 9.028, 7.88], [9.567, 7.525, 5.172], [6.842, 2.643, 6.949], [8.09, 3.707, 10.852], [3.686, 3.319, 15.237], [3.372, 9.084, 11.757], [9.101, 9.774, 12.439], [1.886, 4.614, 10.471], [1.716, 8.014, 19.231], [6.79, 5.933, 10.69], [1.491, 6.931, 14.061], [9.476, 8.344, 11.846], [8.395, 2.54, 18.963], [10.348, 3.607, 24.847], [3.301, 9.25, 19.653], [6.841, 0.068, 21.098], [10.346, 10.298, 23.322], [5.097, 9.179, 23.035], [6.957, 7.82, 20.382], [5.148, 6.707, 20.693], [5.096, 6.457, 22.835], [5.097, 3.928, 23.025], [6.844, 3.608, 24.845], [1.698, 2.83, 18.967], [8.596, 9.183, 23.029], [5.104, 1.439, 20.718], [6.846, 5.046, 23.316], [10.349, 6.414, 24.787], [10.344, 1.164, 24.799], [4.976, 10.427, 19.286], [1.596, 9.178, 23.03], [0.26, 4.567, 17.362], [3.438, 5.324, 21.161], [1.596, 7.705, 24.419], [3.309, 2.544, 20.974], [3.386, 4.016, 19.526], [8.597, 3.933, 23.033], [2.784, 7.12, 16.99], [10.337, 5.326, 21.171], [6.807, 5.338, 21.13], [6.77, 9.469, 19.118], [5.104, 1.207, 22.838], [8.596, 6.46, 22.833], [3.343, 8.854, 24.849], [6.886, 2.592, 20.939], [3.415, 7.874, 21.136], [10.33, 7.903, 21.01], [6.83, 3.967, 19.416], [1.596, 2.459, 24.424], [8.696, 6.648, 20.599], [5.096, 7.707, 24.422], [4.618, 7.782, 18.88], [10.317, 2.573, 20.757], [10.349, 5.044, 23.316], [3.347, 6.411, 24.791], [1.601, 6.455, 22.833], [10.345, 8.855, 24.846], [3.346, 10.292, 23.321], [10.496, 9.238, 19.384], [6.846, 6.414, 24.79], [6.847, 8.856, 24.848], [8.598, 1.212, 22.838], [1.581, 1.444, 20.69], [1.598, 3.926, 23.029], [0.614, 8.063, 14.879], [3.348, 3.605, 24.846], [3.347, 5.044, 23.316], [8.596, 7.71, 24.418], [5.098, 2.46, 24.42], [3.349, 1.163, 24.79], [8.587, 1.31, 20.686], [1.592, 1.206, 22.841], [7.121, 3.898, 17.051], [3.333, 0.065, 21.233], [6.847, 10.298, 23.323], [10.429, 4.107, 19.431], [10.369, 0.085, 21.152], [1.595, 5.331, 19.407], [8.597, 2.46, 24.424], [9.02, 3.765, 14.989], [8.664, 10.246, 19.255], [6.851, 1.165, 24.798], [0.435, 9.148, 17.232], [5.121, 5.352, 19.171], [1.602, 6.743, 20.81], [5.969, 3.354, 13.529], [2.995, 7.554, 13.87], [8.197, 2.076, 16.749], [8.599, 5.086, 19.287], [0.472, 2.159, 14.557], [2.201, 1.245, 16.434], [6.809, 0.379, 17.387], [2.752, 4.352, 13.009], [2.494, 10.094, 14.174], [7.13, 8.343, 17.496], [5.046, 9.419, 13.715], [9.628, 7.402, 18.712], [0.422, 6.887, 16.956], [5.082, 2.814, 19.18], [10.226, 1.922, 17.061], [7.412, 5.523, 15.129], [7.055, 7.569, 14.742], [1.609, 3.123, 16.478], [5.394, 6.378, 16.57], [7.627, 9.623, 13.201], [4.144, 6.308, 17.59], [3.35, 4.626, 17.536], [9.026, 6.401, 16.067], [4.303, 4.068, 13.896], [7.054, 9.394, 15.775], [10.214, 10.299, 13.432], [0.666, 10.369, 15.342], [6.119, 1.044, 12.441]]}, "structure_after_r2SCAN": {"cell_angstrom": [10.5, 10.5, 30.0], "elements": "O O O O O O Si Si O Si Si O Si Si O O O Si O O O O O Si O Si O O O O O O Si O O Si Si Si O Si O O O O Si O O O Si O O Si Si Si O Si O O O Si O Si O O O Si O O O Si O O O Hf O Hf O O Hf O O O O O Hf Hf O O O O O O Hf O Hf O O O O Hf O O O O O O Hf Hf Hf Hf O O Hf O O O Hf Hf O O O Hf O O O Hf Hf Hf O Hf O O O Hf Hf O O Hf O O O O O Hf O O Pa O O O O O O O O O Pa O O Pa O Pa O O V O O V Pa O Pa O", "tags": "0100101101011100000011111000011001011101100101010000111000100011111111112112211222121222121121121111222111121211222221222121222221211211121121111111111111111111111111111111", "positions_angstrom": [[6.141, 8.973, 7.446], [0.321, 3.655, 12.474], [9.391, 1.949, 9.206], [10.166, 5.298, 6.4], [0.876, 7.72, 10.031], [6.963, 2.756, 8.559], [8.344, 3.217, 9.332], [7.023, 1.999, 13.38], [1.742, 6.793, 5.628], [4.551, 8.68, 10.559], [8.683, 5.002, 7.006], [8.947, 0.323, 11.227], [9.93, 2.974, 13.696], [3.626, 9.039, 13.349], [5.403, 3.307, 6.601], [3.148, 7.397, 7.805], [1.824, 9.548, 8.129], [3.17, 6.574, 6.4], [3.683, 3.306, 8.579], [4.172, 9.455, 9.195], [6.027, 9.146, 11.09], [8.622, 2.219, 13.062], [9.548, 5.929, 10.928], [3.316, 3.683, 10.124], [4.566, 7.084, 10.344], [0.199, 6.823, 6.15], [8.494, 9.266, 6.722], [4.538, 7.1, 5.672], [6.724, 8.22, 5.151], [2.738, 2.556, 11.191], [1.572, 5.729, 15.082], [7.877, 6.436, 6.785], [0.592, 8.653, 8.716], [4.644, 4.436, 10.748], [10.077, 9.801, 9.2], [9.045, 0.416, 9.638], [10.546, 7.139, 11.312], [6.31, 9.911, 12.466], [7.638, 0.006, 8.96], [8.147, 5.256, 11.406], [1.993, 0.121, 19.135], [3.407, 5.007, 6.652], [8.854, 4.558, 8.58], [1.019, 6.702, 12.54], [5.357, 8.448, 6.089], [6.984, 1.346, 14.87], [4.016, 9.436, 6.431], [5.248, 5.52, 14.187], [8.147, 7.855, 5.94], [7.968, 3.675, 6.321], [6.979, 1.038, 6.613], [7.304, 10.127, 7.434], [1.841, 3.808, 11.917], [5.392, 5.722, 10.074], [9.134, 10.514, 15.704], [4.506, 4.257, 7.567], [0.11, 7.644, 7.552], [5.345, 5.358, 8.481], [8.009, 5.378, 13.014], [3.329, 9.028, 7.88], [9.567, 7.525, 5.172], [6.842, 2.643, 6.949], [8.114, 3.701, 10.854], [3.968, 3.374, 15.196], [3.517, 9.137, 11.723], [9.26, 9.758, 12.391], [2.015, 4.67, 10.498], [2.01, 8.101, 19.057], [6.872, 5.948, 10.653], [1.707, 6.936, 14.002], [9.549, 8.307, 11.807], [8.676, 2.616, 18.82], [10.688, 3.749, 24.712], [3.613, 9.345, 19.51], [7.177, 0.201, 20.962], [10.686, 10.44, 23.187], [5.436, 9.321, 22.9], [7.262, 7.936, 20.217], [5.462, 6.805, 20.557], [5.435, 6.599, 22.7], [5.437, 4.07, 22.89], [7.184, 3.75, 24.71], [2.033, 2.932, 18.789], [8.936, 9.325, 22.894], [5.419, 1.545, 20.59], [7.186, 5.188, 23.181], [10.688, 6.556, 24.652], [10.684, 1.306, 24.664], [5.304, 10.49, 19.172], [1.935, 9.32, 22.895], [0.55, 4.662, 17.281], [3.778, 5.454, 21.021], [1.935, 7.847, 24.284], [3.619, 2.678, 20.844], [3.721, 4.136, 19.405], [8.937, 4.075, 22.898], [3.157, 7.266, 16.745], [10.668, 5.457, 21.044], [7.133, 5.478, 20.997], [7.134, 9.62, 19.014], [5.444, 1.349, 22.703], [8.936, 6.602, 22.698], [3.683, 8.996, 24.714], [7.207, 2.718, 20.821], [3.728, 8.01, 21.001], [10.654, 8.032, 20.895], [7.137, 4.08, 19.288], [1.936, 2.601, 24.289], [9.002, 6.757, 20.483], [5.435, 7.849, 24.287], [4.845, 7.805, 18.728], [10.651, 2.686, 20.615], [10.688, 5.186, 23.181], [3.686, 6.553, 24.656], [1.94, 6.597, 22.698], [10.684, 8.997, 24.711], [3.686, 10.434, 23.186], [10.813, 9.357, 19.285], [7.185, 6.556, 24.655], [7.186, 8.998, 24.713], [8.937, 1.354, 22.703], [1.917, 1.55, 20.555], [1.938, 4.068, 22.894], [0.894, 8.09, 14.872], [3.687, 3.747, 24.711], [3.687, 5.186, 23.181], [8.935, 7.852, 24.283], [5.438, 2.602, 24.285], [3.688, 1.305, 24.655], [8.914, 1.447, 20.567], [1.932, 1.347, 22.706], [7.399, 4.01, 16.97], [3.658, 0.197, 21.082], [7.186, 10.44, 23.188], [10.754, 4.231, 19.33], [10.712, 0.212, 21.021], [1.92, 5.439, 19.298], [8.936, 2.602, 24.29], [9.178, 3.78, 14.931], [9.013, 10.379, 19.144], [7.19, 1.307, 24.663], [0.634, 9.236, 17.115], [5.447, 5.428, 19.041], [1.918, 6.868, 20.678], [6.048, 3.283, 13.334], [3.214, 7.523, 13.751], [8.484, 2.178, 16.657], [8.924, 5.166, 19.201], [0.602, 2.133, 14.469], [2.411, 1.331, 16.262], [7.128, 0.543, 17.317], [2.887, 4.372, 13.03], [2.711, 10.073, 14.15], [7.345, 8.506, 17.363], [5.25, 9.398, 13.636], [9.91, 7.493, 18.623], [0.671, 6.968, 16.882], [5.393, 2.898, 19.058], [10.513, 2.016, 16.956], [7.593, 5.648, 15.142], [7.407, 7.67, 14.754], [1.889, 3.218, 16.402], [5.764, 6.406, 16.464], [7.781, 9.628, 13.143], [4.429, 6.42, 17.428], [3.611, 4.769, 17.412], [9.312, 6.409, 16.038], [4.51, 4.107, 13.816], [7.237, 9.57, 15.66], [10.411, 10.23, 13.369], [0.884, 10.44, 15.267], [6.306, 1.006, 12.293]]}, "run_times": ["melt and quench of 2 cells with the learned potential PET-MAD, 64 runs (172 atoms): 1,989 to 6,439 s each on 4 vCPUs (AMD EPYC, Intel Xeon).", "r²SCAN relaxation, 128 runs (172 atoms): 423 to 2,079 s each on 16 vCPUs (AMD EPYC, Intel Xeon).", "HSE06 single point, 4 runs (172 atoms): 623 to 1,666 s each on 16 vCPUs (AMD EPYC, Intel Xeon)."]}